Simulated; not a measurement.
{"formula": "Hf3ZrS8", "space_group": "R-3m", "property": "point defect", "of": {"defect": "Hf on Zr's site"}, "method": {"name": "HSE06 supercell at one k-point, with the atoms held where r²SCAN+rVV10 left them after a search in PBEsol, and corrected for its size", "program": "VASP 6.6.1, with our DFT code for the band gap and the permittivities, and pydefect 0.10.1 for the correction"}, "notes": ["Charges from +2 to −2 were calculated, in a supercell of 48 atoms whose images lie 10.3 Å apart. There, at one mean-value k-point, away from Γ, VASP relaxed 16 defect structures with PBEsol, and then, with r²SCAN+rVV10, the best at each charge that the defect held. A relaxation stops, often at its first step in the second functional, once it is predicted to gain under 4 meV more in the first or 8 meV in the second, and that gain is counted. One that runs out of steps may have up to 50 meV left. The size correction (after Kumagai and Oba) uses a static permittivity of 5 to 38 by axis.", "Where Hf has a partly filled d or f shell, its levels are less sure, since its structures and spins come from semilocal functionals, and a hybrid too can misplace such a shell.", "An electron that might trap itself beside it wasn't sought. Only the nearest neighbours are listed, so longer bonds may be left out.", "The remaining notes are on the crystal's structure and ground state.", "The gap in r²SCAN+rVV10 is typically 20 to 30% too narrow, by our tests."], "values": {"host_band_gap_eV": 1.7, "stable_charges": [0], "transition_levels": []}, "structure": {"cell": {"a": 7.289, "c": 18.011}, "sites": [["Hf", "9d", 0.5, 0, 0.5], ["Zr", "3b", 0, 0, 0.5], ["S", "6c", 0, 0, 0.2463], ["S", "18h", 0.1653, 0.8347, 0.0868]], "relaxed_in": "r²SCAN+rVV10", "starting_structure": "a calculated one from the Alexandria database"}, "ground_state": {"method": "r²SCAN+rVV10", "program": "our DFT code", "energy_above_hull_meV_per_atom": 8, "magnetic_order": "none"}, "notes_on_the_results": {"notes": ["VASP then ran HSE06 on one of the defect's structures and on the perfect cell, with the atoms held. Those are the states that were stable in r²SCAN or might become so, with any other spin that lay lowest in PBEsol but that neither of the two could hold, and the hybrid hasn't tested any other charge. The valence-band top is the perfect cell's highest level, moved by r²SCAN's step from its k-point to the true top, and the gap of 1.7 eV is HSE06's by our DFT code. These values leave out spin–orbit coupling, which hardly changes the ground state's gap.", "The defect is neutral at every Fermi level, with no level found in the gap. No positive state was found to be stable in the gap. No negative state was found to be stable in the gap.", "Counting from the valence-band top, the study from r²SCAN+rVV10's energies, in the same gap, has no level in the gap.", "At a charge of 0, it has 6 S at 2.54 Å, where Zr had 6 S at 2.56 Å."], "on_the_method": {"known_error": "This sort of defect wasn't checked systematically, but donors' levels deeper than 0.1 eV were 0.3 eV from measured ones on average, and anion vacancies' 0.5 eV."}}, "run_times": {"this_property": ["Our DFT code, r²SCAN single point, 2 runs (12 atoms): 9 s (50 k-points) and 12 s (5×5×5 k-mesh) on 4 vCPUs (AMD EPYC).", "Our DFT code, r²SCAN single point with band energies, 2 runs (12 atoms, 50 k-points): 11 s (bands at 11 k-points) and 16 s (bands at 33 k-points) on 4 vCPUs (AMD EPYC).", "Our DFT code, HSE06 single point with band energies (12 atoms, 4×4×4 k-mesh, bands at 1 k-point): 67 s on 16 vCPUs (AMD EPYC).", "Our DFT code, r²SCAN single point with band energies (12 atoms, 4×4×4 k-mesh, bands at 4 k-points): 7 s on 4 vCPUs (AMD EPYC).", "Our DFT code, r²SCAN DFPT Γ-point phonons, permittivity and Born charges with their ground state (12 atoms, 108 k-points, 6×6×6 k-mesh for the density and further k-points of its own for the field's response): 78 s on 16 vCPUs (AMD EPYC).", "pydefect, finite-size charge corrections, 16 runs: 2 to 3 s each on 4 vCPUs (AMD EPYC), summing to 43 s.", "Its runs, timed or not, include those on the perfect crystal, and the semilocal search for the defect's structures."]}}